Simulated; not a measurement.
{"formula": "BaSr2Ca", "space_group": "Pmm2", "property": "Bader charges", "method": {"name": "r²SCAN, with Bader's analysis of the density", "program": "our DFT code", "known_error": "In our tests on over 100 crystals, our DFT code's and VASP's mean charges of an element differed by 0.01 e in the median, and by about 0.3 e at most, in perchlorates, where our DFT code's match a calculation with all the electrons."}, "notes": ["Sites are numbered by element in the order of the structure's list, and are given only where an element's atoms differ by 0.05 e or more.", "A Bader charge is not an oxidation state: in a salt it's usually smaller, and in an alloy it also counts how the atoms share the space.", "Our own script averages the atoms' charges, and gives any maximum of the density on a bond between two like atoms of a non-metal or metalloid to those atoms.", "Electrons between the atoms, as in an electride, count as an atom's unless the density has a maximum there."], "caution": "The crystal's structure or ground state is in some doubt; see the notes after the results.", "values": {"mean_charges_e": {"Ba": 0.49, "Sr": 0.25, "Ca": -0.99}, "charges_of_unlike_sites_e": {"Sr1": 0.57, "Sr2": -0.07}, "mean_basin_volumes_Å3": {"Ba": 49.3, "Sr": 50.1, "Ca": 71.8}}, "structure": {"cell": {"a": 4.34, "b": 5.857, "c": 8.702}, "sites": [["Ba", "1a", 0, 0, 0], ["Sr", "1a", 0, 0, 0.4819], ["Sr", "1d", 0.5, 0.5, 0.7323], ["Ca", "1d", 0.5, 0.5, 0.248]], "relaxed_in": "r²SCAN", "starting_structure": "a calculated one from the Alexandria database"}, "ground_state": {"method": "r²SCAN", "program": "our DFT code", "energy_above_hull_meV_per_atom": 38, "magnetic_order": "none"}, "notes_on_the_results": {"notes": ["The remaining notes are on the crystal's structure and ground state.", "Another structure of this formula, one from the Materials Project in space group Fm-3m, lies 10 meV per atom below the crystal."]}, "run_times": {"this_property": ["Our DFT code, r²SCAN single point with Bader charges (4 atoms, 972 k-points): 35 s on 4 vCPUs (Intel Xeon)."]}}